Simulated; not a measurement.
{"formula": "K4Tl3ScO8", "space_group": "R-3m", "property": "orbital make-up of the electronic states", "method": {"name": "r²SCAN, with Löwdin's projections of the states", "program": "our DFT code", "known_error": "In our tests on 61 crystals, our DFT code and VASP agreed within 0.05 eV on a centre and 1 point on a share nine times in ten, but another choice of orbitals often changes a share by 10 to 60% of itself, and typically moves a centre by 0.1 eV, or by 0.3 for an early metal's d and 0.7 for a metal's p."}, "notes": ["Our DFT code projects the states on free atoms' orbitals, made orthogonal by Löwdin's method, and our own script averages over energy, so counts and shares are approximate.", "A shell's centre is the mean energy of the middle 80% of its filled states, over all its element's atoms, and its marks are the means around their 10% and 90% points. Its count includes its share of the bonds, so a formally empty shell has one too.", "What a shell has below the lowest energy that is counted, as in the 2s bands of N, O and F, is left out, so its count can be short.", "Energies are from the valence-band top, and states are counted down to −12 eV, or −17 for K 3p and Tl 6s. A shell may have gaps between its marks, so its centre is a mean and needn't be a level. Weight in a distant band can pull a mark far out, and the centre too.", "The shares of the highest filled and the lowest empty state are means over any states that are degenerate with them. Those within 0.3 eV can differ, since a flatter band nearby can outweigh that state.", "The d shell of Sc is wide enough to take in part of the neighbours' states, so its weight in the filled states can be too high.", "These states are calculated without spin–orbit coupling, which would split Tl 6p.", "The remaining notes are on the crystal's structure and ground state.", "The gap in r²SCAN is typically 20 to 30% too narrow, by our tests."], "caution": "Some of these results are doubtful; see the notes after them.", "structure": {"cell": {"a": 6.78, "c": 18.365}, "sites": [["K", "3a", 0, 0, 0], ["K", "9e", 0.5, 0, 0], ["Tl", "9d", 0.5, 0, 0.5], ["Sc", "3b", 0, 0, 0.5], ["O", "6c", 0, 0, 0.2314], ["O", "18h", 0.1574, 0.8426, 0.5636]], "relaxed_in": "r²SCAN", "starting_structure": "a calculated one from the Alexandria database"}, "values": {"filled_shells": {"K 3p": {"electrons_per_atom": 5.9, "centre_eV": -12.42, "lower_mark_eV": -12.9, "upper_mark_eV": -12.1}, "Tl 6s": {"electrons_per_atom": 0.8, "centre_eV": -5.02, "lower_mark_eV": -5.2, "upper_mark_eV": -4.7}, "Tl 6p": {"electrons_per_atom": 0.7, "centre_eV": -2.5, "lower_mark_eV": -3.8, "upper_mark_eV": -1.5}, "Sc 3d": {"electrons_per_atom": 1.1, "centre_eV": -2.11, "lower_mark_eV": -4.2, "upper_mark_eV": -1.0}, "O 2p": {"electrons_per_atom": 5.0, "centre_eV": -1.56, "lower_mark_eV": -3.9, "upper_mark_eV": -0.4}}, "shares_within_0.3_eV_of_the_valence_band_top_percent": {"O 2p": 93, "the rest": 7}, "shares_within_0.3_eV_of_the_conduction_band_bottom_percent": {"O 2p": 30, "Tl 6s": 23, "Sc 3d": 4, "the rest": 42}, "shares_of_the_highest_filled_state_percent": {"O 2p": 94, "the rest": 6}, "shares_of_the_lowest_empty_state_percent": {"O 2p": 25, "Tl 6s": 22, "Sc 3d": 4, "the rest": 48}}, "ground_state": {"method": "r²SCAN", "program": "our DFT code", "energy_above_hull_meV_per_atom": 29, "magnetic_order": "none"}, "notes_on_the_results": {"notes": ["The highest energy at which K 3p holds most of the states is −12.06 eV, and the next band begins 1.75 eV above that.", "The rest of the states lies in shells that aren't named, such as most elements' outer s, or in no orbital, as between the atoms. At the conduction-band bottom it is so large that the named shells are a poor description. Most metals' empty p shells aren't projected on, so their neighbours' counts and shares take in part of that weight."]}, "run_times": {"this_property": ["Our DFT code, r²SCAN single point with density of states (16 atoms, 5×5×5 k-mesh, 10×10×10 k-mesh for the density of states): 16 s on 16 vCPUs (Intel Xeon)."]}}